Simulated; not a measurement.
{"material": "a (110) superlattice of perovskite SrTiO₃ and SrSnO₃, with 1 and 1 planes of cations in turn, stress-free", "wanted": "its permittivity, soft modes and gap, as a capacitor's dielectric", "series": ["a (110) superlattice of perovskite SrTiO₃ and another oxide, with 1 and 1 planes of cations in turn, stress-free: that oxide changes", "a (hkl) superlattice of perovskite SrTiO₃ and SrSnO₃, with 1 and 1 planes of cations in turn, stress-free: the layers' plane changes"], "method": "Plane-wave PAW DFT in VASP 6.6.1 (a patched build, r10), at 0 K and without spin, in a neutral periodic cell, Sr₈Ti₄Sn₄O₂₄. It has a cutoff of 600 eV, mostly the GW potentials, a correction for Pulay stress, and 8 k-points, moved a quarter of a step off Γ. The learned potential PET-MAD searched for distortions from 34 shaken starts, and PBEsol relaxed its lowest 3 minima and went on from the lowest. Each functional relaxed the atoms and the lattice itself, and went on downhill wherever a vibration at Γ was unstable, alone or with a strain, whose stiffness was taken from the learned potential. So only distortions with this cell's period were tried. Force constants are by central differences: along all 117 directions in PBEsol, and along the soft and polar ones (19 in r²SCAN+rVV10 and 18 in the LDA) in the others, with PBEsol's between the rest. Optical permittivities and Born charges are by perturbation theory, which VASP doesn't have for meta-GGAs. So each permittivity that is labelled r²SCAN+rVV10 has that functional's structure and forces, but PBEsol's optical part and Born charges on that structure. For fields of 1 MV/cm, the atoms are relaxed at fixed strain under the field's forces on their zero-field Born charges, with the symmetry that the field leaves. Gaps are on a finer mesh through Γ. A hybrid's is for the r²SCAN+rVV10 structure, as PBEsol's gap there plus the hybrid's change from it on a coarse mesh. The dielectric-dependent hybrid is PBE0 with its share of exact exchange set to 1 over PBEsol's mean optical permittivity there.", "definitions": "Permittivities are relative and at fixed strain, for one domain with classical ions at 0 K, and have no part from moving walls, hopping defects or carriers. a, b and c are the conventional axes of the ideal perovskite structure, as this cell deforms them. Where it shears them, values along a, b and c are along the three perpendicular directions that lie nearest to them. A mean is a third of the trace. A numerical range is for every force constant being 0.1 eV/Å² stiffer or softer, and a permittivity is given as over a value where a direction that carries a dipole is too flat to resolve. The permittivity between two fields is the change in electric displacement over the change in field, each applied to the relaxed cell. An axis's soft mode is the lowest transverse vibration that gives at least a tenth of the ions' permittivity along it, or else the one that gives most. Where several give about a tenth, a slight change in the forces can change which that is. A negative frequency is an imaginary one. A polar distortion is one that allows a polarisation which the ions on their ideal sites wouldn't, and may be only a dopant's off-centring. Shifts are from the nearest ideal sites, less the anions' mean shift. Their polarisation has no part from the electrons, and includes that of the atoms that move around a dopant or vacancy, which isn't ferroelectricity. Space groups hold within 0.012 Å, and coordinations are Hoppe's effective ones. A cell's framework is the bonds of the cations on Ti's sites, up to 1.3 times each one's mean length. The cell counts as its phase while it keeps most of the ideal framework's bonds, gains few others, and keeps roughly its shape, so it may be tilted, distorted, or rebuilt around a dopant.", "known_errors": ["Against measurements, where the first method is judged by marks that were set beforehand. In these checks alone, a cell with any polar distortion counts as having a 1/ε of 0, since none of the measured crystals is ferroelectric.", "1/ε of titanates and KTaO₃ at room temperature, in r²SCAN+rVV10, PBEsol and the LDA: 5 values are off by a mean 46%, 61% and 32%, or with signs −43%, −61% and −12% (mark 20%). That misses. Scored again afterwards, with each polar cell's own permittivity: 5 values are off by a mean 36%, 42% and 32%, or with signs −33%, −41% and −12%.", "1/ε of rutile, titanates and BaZrO₃ under 50 K, in r²SCAN+rVV10, PBEsol and the LDA: 6 values are off by a mean 32%, 49% and 31%, or with signs −27%, −49% and −2.7% (mark 20%). That misses.", "1/ε between undoped oxides or their axes, in r²SCAN+rVV10, PBEsol and the LDA: 20 changes are off by 23%, 24% and 26% of their mean size (mark 50%); the sign is right in 20, 20 and 20 of 20 (mark 80%). That passes. Scored again afterwards, with each polar cell's own permittivity: 20 changes are off by 24%, 26% and 26% of their mean size; the sign is right in 20, 19 and 20 of 20.", "Whether a crystal, alloy or strained film is ferroelectric when cold, in r²SCAN+rVV10, PBEsol and the LDA: it's right in 17, 15 and 17 of 19 (mark 80%). That passes.", "SrTiO₃'s permittivity between ±1 MV/cm at room temperature, from a fit that is probably extrapolated, and which of two directions in rutile a field lowers more, in r²SCAN+rVV10, PBEsol and the LDA: 1 value is off by 39%, 54% and 17%, or with signs 39%, 54% and 17% (mark 30%); the sign is right in 1, 1 and 1 of 1 (mark 100%). That misses.", "Undoped oxides' soft modes at room temperature, in r²SCAN+rVV10, PBEsol and the LDA: 11 values are off by a mean 17%, 27% and 15%, or with signs −14%, −27% and −9% (mark 15%). That misses.", "Undoped oxides' lattice constants at room temperature, in r²SCAN+rVV10, PBEsol and the LDA: 12 values are off by a mean 0.2%, 0.3% and 1.2%, or with signs −0.2%, −0.3% and −1.2% (mark 0.5%). That passes.", "Undoped oxides' optical permittivity, which for the first method is PBEsol's on its structure, in r²SCAN+rVV10, PBEsol and the LDA: 7 values are off by a mean 15%, 16% and 15%, or with signs 15%, 16% and 15% (mark 10%). That misses.", "Undoped oxides' gaps, mostly optical ones, in HSE06, the dielectric-dependent hybrid, r²SCAN+rVV10, PBEsol and the LDA: 18 values are off by a mean 8%, 6%, 29%, 42% and 40%, or with signs −2.6%, 3.0%, −29%, −42% and −40% (mark 10%); 11 changes are off by 38%, 20%, 38%, 48% and 43% of their mean size (mark 50%); the sign is right in 10, 11, 10, 9 and 10 of 11 (mark 80%). That passes.", "No superlattice has a check against measurements.", "Undoped SrTiO₃ is slightly ferroelectric here in r²SCAN+rVV10 and PBEsol, but not in the LDA, so a change that undoes this can raise its permittivity. The real crystal isn't polar even when cold, because of its ions' quantum motion, which is left out here.", "A ferroelectric cell's permittivity is that of one frozen domain. So a dopant or strain that makes it more polar can lower it here, and yet raise it at room temperature, by bringing the Curie point nearer. No such permittivity has a check against measurements.", "A finer k-mesh moved a soft mode's force constant by up to 0.1 eV/Å² in rutile, anatase and SrTiO₃, which is about 3% of a permittivity of 100, and 30% of one of 1,000. Equivalent axes can differ by as much. Four cases were repeated whole on finer meshes, which moved their gaps by under 1%.", "In the first 63 repeats in Quantum ESPRESSO, with other potentials, PBEsol's 1/ε differed by a median 3%. Soft crystals differed more: KTaO₃'s permittivity was about 330 here and 2,500 there, and BaO's 109 and 75.", "The learned potential slightly favours polar forms. Of the first 135 cells that were searched again from another seed, two ended lower, by 1 and 4 meV per formula unit. "], "static_permittivity_normal_to_the_layers": {"r²SCAN+rVV10": 31.9, "PBEsol": 33.8, "LDA": 31.1}, "static_permittivity_along_a_b_c": {"r²SCAN+rVV10": [29.3, 28.3, 24.2], "PBEsol": [31.3, 29.9, 23.8], "LDA": [29.0, 27.6, 26.5]}, "mean_static_permittivity": {"r²SCAN+rVV10": 27.3, "PBEsol": 28.3, "LDA": 27.7}, "principal_static_permittivities": {"r²SCAN+rVV10": [24.2, 25.7, 31.9], "PBEsol": [23.8, 27.3, 33.9], "LDA": [25.4, 26.5, 31.2]}, "optical_permittivity_along_a_b_c": {"PBEsol on the r²SCAN+rVV10 structure": [4.9, 4.92, 4.8], "PBEsol": [4.9, 4.93, 4.77], "LDA": [4.87, 4.91, 4.83]}, "normal to the layers": {"static_permittivity's_numerical_range": {"r²SCAN+rVV10": [30.9, 33.0], "PBEsol": [32.9, 34.9], "LDA": [30.4, 32.0]}, "permittivity_between_fields_of_±1_MV_per_cm": {"r²SCAN+rVV10": 31.9, "PBEsol": 33.8, "LDA": 31.1}, "polarisation_gained_in_each_field_uC_per_cm2": {"r²SCAN+rVV10": [2.73, 2.73], "PBEsol": [2.9, 2.9], "LDA": [2.67, 2.67]}, "energy_stored_in_each_field_J_per_cm3": {"r²SCAN+rVV10": [1.36, 1.36], "PBEsol": [1.45, 1.45], "LDA": [1.34, 1.34]}}, "soft_mode_along_a_b_c_per_cm": {"r²SCAN+rVV10": [117, 104, 145], "PBEsol": [95, 95, 141], "LDA": [101, 101, 148]}, "its_share_of_the_ions'_permittivity": {"r²SCAN+rVV10": [0.2, 0.14, 0.21], "PBEsol": [0.15, 0.1, 0.26], "LDA": [0.12, 0.1, 0.23]}, "the_cell's_lowest_and_highest_optical_vibration_per_cm": {"PBEsol": [67, 780]}, "gap_eV": {"r²SCAN+rVV10": 3.61, "PBEsol": 3.08, "LDA": 3.28, "HSE06": 4.77, "dielectric-dependent hybrid": 5.09}, "dielectric-dependent_hybrid's_share_of_exact_exchange": 0.205, "space_group": {"r²SCAN+rVV10": "P2_1, with a polar distortion", "PBEsol": "P2_1, with a polar distortion", "LDA": "P2_1, with a polar distortion"}, "a_b_c_A": {"r²SCAN+rVV10": [3.962, 3.966, 3.997], "PBEsol": [3.96, 3.962, 4.006], "LDA": [3.926, 3.929, 3.954]}, "angles_deg": {"r²SCAN+rVV10": [90.0, 90.0, 90.2], "PBEsol": [90.0, 90.0, 90.2], "LDA": [90.0, 90.0, 90.2]}, "volume_per_formula_unit_A3": {"r²SCAN+rVV10": 62.82, "PBEsol": 62.85, "LDA": 60.99}, "mean_polar_shift_of_Ti_along_a_b_c_A": {"r²SCAN+rVV10": [0.0, 0.0, 0.148], "PBEsol": [0.0, 0.0, 0.161], "LDA": [0.0, 0.0, 0.135]}, "polarisation_of_the_ions'_shifts_by_formal_charges_uC_per_cm2": {"r²SCAN+rVV10": 11.6, "PBEsol": 12.5, "LDA": 10.6}, "mean_angle_at_the_anions_that_join_octahedra_deg": {"r²SCAN+rVV10": 164.1, "PBEsol": 161.9, "LDA": 161.7}, "what_explains_them_in_r²SCAN+rVV10": {"by_element": {"Sr": {"mean_bond_A": 2.724, "shortest_bond_A": 2.511, "coordination": 10.0, "largest_shift_A": 0.09, "mean_PBEsol_born_charge_along_a_b_c_e": [2.54, 2.57, 2.53]}, "Sn": {"mean_bond_A": 2.04, "shortest_bond_A": 2.021, "coordination": 6.0, "largest_shift_A": 0.02, "mean_PBEsol_born_charge_along_a_b_c_e": [4.97, 4.96, 4.3]}, "Ti": {"mean_bond_A": 1.941, "shortest_bond_A": 1.836, "coordination": 5.5, "largest_shift_A": 0.15, "mean_PBEsol_born_charge_along_a_b_c_e": [5.73, 5.79, 5.75]}, "O": {"largest_shift_A": 0.33, "mean_PBEsol_born_charge_along_a_b_c_e": [-2.63, -2.65, -2.52]}}, "framework's_bonds": {"ideal": 48, "lost": 0, "new": 0}, "valence_edge": {"over_the_mean_potential_at_the_oxygen_cores_eV": 122.0, "elements'_shares": {"O": 0.97}}, "conduction_edge": {"over_the_mean_potential_at_the_oxygen_cores_eV": 125.62, "elements'_shares": {"Ti": 0.82, "O": 0.14}}}, "changes": {"from": "perovskite SrTiO₃, stress-free", "1000 over the mean static permittivity": {"r²SCAN+rVV10": 35.1, "PBEsol": 32.2, "LDA": 34.6, "methods_agree_on_the_sign": "yes"}, "the gap, in eV": {"r²SCAN+rVV10": 1.23, "PBEsol": 0.96, "LDA": 1.3, "HSE06": 1.28, "dielectric-dependent hybrid": 1.67, "methods_agree_on_the_sign": "yes"}}, "r²SCAN+rVV10_structure": {"cell_A": [[7.925, -0.017, 0.0], [-0.017, 7.932, 0.0], [0.0, 0.0, 7.995]], "fractional_positions": {"Sr": "0.0068 0.0032 0.0036; 0.9932 0.9968 0.5036; 0.0035 0.5084 0.0035; 0.9965 0.4916 0.5035; 0.5035 0.0084 0.0035; 0.4965 0.9916 0.5035; 0.5068 0.5032 0.0036; 0.4932 0.4968 0.5036", "Sn": "0.2499 0.2496 0.2493; 0.2501 0.2504 0.7493; 0.7499 0.7496 0.2493; 0.7501 0.7504 0.7493", "Ti": "0.2481 0.7513 0.2650; 0.2519 0.7487 0.7650; 0.7481 0.2513 0.2650; 0.7519 0.2487 0.7650", "O": "0.2173 0.2756 0.9988; 0.9936 0.2331 0.2762; 0.2657 0.9935 0.2201; 0.2827 0.2244 0.4988; 0.9941 0.2346 0.7180; 0.2673 0.9942 0.7734; 0.2743 0.7240 0.9923; 0.0059 0.7654 0.2180; 0.2327 0.5058 0.2734; 0.2257 0.7760 0.4923; 0.0064 0.7669 0.7762; 0.2343 0.5065 0.7201; 0.7743 0.2240 0.9923; 0.5059 0.2654 0.2180; 0.7327 0.0058 0.2734; 0.7257 0.2760 0.4923; 0.5064 0.2669 0.7762; 0.7343 0.0065 0.7201; 0.7173 0.7756 0.9988; 0.4936 0.7331 0.2762; 0.7657 0.4935 0.2201; 0.7827 0.7244 0.4988; 0.4941 0.7346 0.7180; 0.7673 0.4942 0.7734"}}, "run_times": ["a search with the learned potential PET-MAD, 3 runs (20 to 40 atoms): 63 to 285 s each on 16 vCPUs (AMD EPYC, Intel Xeon).", "PBEsol relaxation in VASP, 4 runs (40 atoms): 410 to 1,067 s each on 32 vCPUs (AMD EPYC).", "PBEsol forces on displaced atoms in VASP, 4 runs (40 atoms): 1,087 to 2,060 s each on 32 vCPUs (AMD EPYC, Intel Xeon).", "r²SCAN+rVV10 relaxation in VASP (40 atoms): 980 s on 32 vCPUs (AMD EPYC).", "PBEsol permittivity and Born charges by perturbation theory in VASP, 2 runs (40 atoms): 3,511 to 7,888 s each on 32 vCPUs (AMD EPYC).", "r²SCAN+rVV10 forces on displaced atoms in VASP, 4 runs (40 atoms): 1,003 to 1,425 s each on 32 vCPUs (AMD EPYC, Intel Xeon).", "r²SCAN+rVV10 relaxation under constant forces in VASP (40 atoms): 766 s on 32 vCPUs (AMD EPYC).", "r²SCAN+rVV10 levels on a fine mesh in VASP (40 atoms): 975 s on 32 vCPUs (AMD EPYC).", "PBEsol relaxation under constant forces in VASP (40 atoms): 480 s on 32 vCPUs (AMD EPYC).", "PBEsol levels on a fine mesh in VASP, 2 runs (40 atoms): 523 to 698 s each on 32 vCPUs (AMD EPYC).", "LDA relaxation in VASP (40 atoms): 491 s on 32 vCPUs (AMD EPYC).", "LDA forces on displaced atoms in VASP, 2 runs (40 atoms): 229 to 1,924 s each on 32 vCPUs (AMD EPYC).", "LDA permittivity and Born charges by perturbation theory in VASP (40 atoms): 2,010 s on 32 vCPUs (AMD EPYC).", "LDA relaxation under constant forces in VASP (40 atoms): 295 s on 32 vCPUs (Intel Xeon).", "LDA levels on a fine mesh in VASP (40 atoms): 626 s on 32 vCPUs (Intel Xeon).", "HSE06 single point in VASP, 3 runs (20 to 40 atoms): 371 to 1,333 s each on 32 vCPUs (AMD EPYC, Intel Xeon).", "dielectric-dependent hybrid single point in VASP (40 atoms): 788 s on 32 vCPUs (Intel Xeon).", "PBEsol relaxation in VASP, 4 runs (20 atoms): 125 to 316 s each on 16 vCPUs (AMD EPYC, Intel Xeon).", "PBEsol forces on displaced atoms in VASP, 4 runs (20 atoms): 845 to 1,289 s each on 16 vCPUs (AMD EPYC).", "r²SCAN+rVV10 relaxation in VASP, 3 runs (20 atoms): 293 to 1,237 s each on 16 vCPUs (AMD EPYC).", "PBEsol permittivity and Born charges by perturbation theory in VASP, 2 runs (20 atoms): 1,308 to 2,349 s each on 16 vCPUs (AMD EPYC).", "r²SCAN+rVV10 forces on displaced atoms in VASP, 6 runs (20 atoms): 593 to 982 s each on 16 vCPUs (AMD EPYC).", "LDA relaxation in VASP, 2 runs (20 atoms): 261 to 856 s each on 16 vCPUs (AMD EPYC).", "LDA forces on displaced atoms in VASP, 4 runs (20 atoms): 135 to 669 s each on 16 vCPUs (AMD EPYC).", "PBEsol levels on a fine mesh in VASP, 2 runs (20 atoms): 176 to 277 s each on 16 vCPUs (AMD EPYC)."]}